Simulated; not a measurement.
{"series": "Knocking Hf, kicked with any ligands of its own, off bare monoclinic HfO₂(-111), along the normal, after a modification (added HF)", "what_changes": "the coverage, and with it the site", "about": "These values are gathered from the members' own records, and the series may have further members that aren't given here. A pair of members is compared in the methods that have both. The methods disagree on it if two put it in opposite orders, each by more than any stated margin, and it's otherwise too close to tell if one is within that margin. Signs are counted likewise. A percentage is null where the mean size is within the margin. Agreement between methods doesn't show that they're right.", "quantities": [{"quantity": "the least kick that takes it off, in eV", "methods_and_checks": ["Molecular dynamics in r²SCAN in VASP, on few k-points, with each threshold found to within 3%. Where surfaces are compared, each has one site, chosen for its few bonds to the host, and beside a foreign atom if any is. It needn't be the easiest site. A group's atoms all get the same velocity, and the threshold for a recoil of just one of them could be quite different. A sample was searched again in other functionals. Three thresholds in r²SCAN were checked against electron-beam damage. A threshold's largest part is the energy to free an atom, which was checked by 24 elements' cohesive energies, without zero-point or spin–orbit terms. In r²SCAN those are a mean of 0.36 eV (6%) off, and the differences between elements 0.51 eV (25%), of which 94% have the right sign. The three thresholds meet the marks that were set beforehand, and those differences miss theirs, of 20%. Neither check has a surface of this sort, so it's unchecked."], "members": [{"member": "none: Hf from atom 96, with 6 bonds to O", "note": "HfO₂ leaves. Its own record lists doubts.", "r²SCAN": 16.9}, {"member": "1 in the cell, or 0.8 per nm²: Hf from atom 98, with 7 bonds to F and O", "note": "HfFO(OH) leaves. Its own record lists doubts.", "r²SCAN": 24.2}, {"member": "4 in the cell, or 3.1 per nm²: HfF from atom 103, with 5 bonds to O", "note": "HfFO₂ leaves. After a weaker kick it comes back while moving fast sideways, and might then bounce off. Its own record lists doubts.", "r²SCAN": 25.2}, {"member": "14 in the cell, or 10.7 per nm²: HfF₄ from atom 97, with 2 bonds to F", "note": "Its own record lists doubts.", "r²SCAN": 4.36}]}, {"quantity": "the frozen removal energy, in eV", "methods_and_checks": ["In VASP, on few k-points. The energy to take the kicked atoms far away with every atom frozen, theirs and the slab's, as single points on the r²SCAN structure. The slab and the free atoms are each neutral, and each the lowest that a few starting spins led to. The other methods start from r²SCAN's electronic states, and only rVV10 has long-range dispersion. Nothing relaxes, so it's more than a desorption energy. It can't be measured."], "members": [{"member": "none: Hf from atom 96, with 6 bonds to O", "note": "Its own record lists doubts.", "r²SCAN": 24.62, "r²SCAN+rVV10": 24.94, "PBEsol": 24.7, "RPBE": 22.29, "HSE06": 24.69}, {"member": "1 in the cell, or 0.8 per nm²: Hf from atom 98, with 7 bonds to F and O", "note": "Its own record lists doubts.", "r²SCAN": 26.09, "r²SCAN+rVV10": 26.42, "PBEsol": 25.88, "RPBE": 23.49, "HSE06": 26.31}, {"member": "4 in the cell, or 3.1 per nm²: HfF from atom 103, with 5 bonds to O", "note": "Its own record lists doubts.", "r²SCAN": 20.05, "r²SCAN+rVV10": 20.44, "PBEsol": 19.76, "RPBE": 17.49, "HSE06": 20.11}, {"member": "14 in the cell, or 10.7 per nm²: HfF₄ from atom 97, with 2 bonds to F", "note": "Its own record lists doubts.", "r²SCAN": 5.54, "r²SCAN+rVV10": 5.87, "PBEsol": 5.24, "RPBE": 4.02, "HSE06": 5.24}], "agreement": {"margin": 0.1, "all methods": {"on_each_member's_sign": {"agree": 4, "disagree": 0}, "on_each_pair's_order": {"agree": 6, "disagree": 0}}, "r²SCAN+rVV10 against r²SCAN": {"on_each_member's_sign": {"agree": 4, "disagree": 0}, "on_each_pair's_order": {"agree": 6, "disagree": 0}, "mean_difference": 0.343, "mean_absolute_difference_as_percent_of_the_mean_size": 1.8, "mean_absolute_difference_in_changes_between_members_as_percent_of_their_mean_size": 0.3}, "PBEsol against r²SCAN": {"on_each_member's_sign": {"agree": 4, "disagree": 0}, "on_each_pair's_order": {"agree": 6, "disagree": 0}, "mean_difference": -0.18, "mean_absolute_difference_as_percent_of_the_mean_size": 1.2, "mean_absolute_difference_in_changes_between_members_as_percent_of_their_mean_size": 1.8}, "RPBE against r²SCAN": {"on_each_member's_sign": {"agree": 4, "disagree": 0}, "on_each_pair's_order": {"agree": 6, "disagree": 0}, "mean_difference": -2.25, "mean_absolute_difference_as_percent_of_the_mean_size": 11.8, "mean_absolute_difference_in_changes_between_members_as_percent_of_their_mean_size": 5.2}, "HSE06 against r²SCAN": {"on_each_member's_sign": {"agree": 4, "disagree": 0}, "on_each_pair's_order": {"agree": 6, "disagree": 0}, "mean_difference": 0.0125, "mean_absolute_difference_as_percent_of_the_mean_size": 0.9, "mean_absolute_difference_in_changes_between_members_as_percent_of_their_mean_size": 2.4}}}]}